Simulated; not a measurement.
{"material": "amorphous Ti₀.₈Zn₀.₂O₁.₈ on monolayer WS₂", "family": "amorphous insulators on monolayer channels", "design": {"channel": "WS2", "host": "Ti", "guest": "Zn", "share": 0.2, "nitrogen": 0}, "what": "one periodic stack of amorphous Ti₀.₈Zn₀.₂O₁.₈ and monolayer WS₂, with two interfaces", "formula": "Ti36W12Zn9H8O85S24", "method": "A stack is periodic, with one perfect trigonal prismatic sheet of 12 formula units between the two faces of a film of the insulator. The film was melted and quenched alone by the learned potential PET-MAD, with every mass set to 25 u, and four hydrogens on each face, which extra anions balance (two H₂O in an oxide). Restraints kept it within 21 Å, the anions apart, and each hydrogen on an anion near its face. That potential, with D3's dispersion, laid the sheet on the film and set the stack's height. Then r²SCAN+rVV10 relaxed its atoms for up to about eight steps at Γ, and r²SCAN at one other k-point lined up the sheet and the film's middle by the potentials at their atoms. The insulator's edges are medians over 6 cells of the glass alone, which PET-MAD quenched and r²SCAN relaxed. They are from PBE0 with 1/ε∞ of exact exchange, in one snapshot of PET-MAD's zero-point and 300 K vibrations. The sheet is cut from the 2H crystal, as r²SCAN+rVV10 relaxes that. Its edges are the free sheet's in HSE06, each moved as spin–orbit coupling moves r²SCAN's. The code is our DFT code, but for the crystal, the spin–orbit shifts and the glass's ε∞, which are VASP's.", "check_against_measurements": {"summary": "This method failed its check, against 20 barriers for holes by photoemission on MoS₂ and WS₂ of one or more layers. A change of insulator was 1.31 eV off (root mean square), where 0.5 was allowed and predicting no change gives 1.28. The values were 1.0 eV off, and the worst, one each of TiO₂ and ZnO, 2.5 eV. Three changes of channel on silica were 0.95 eV off, against 0.57. Six conduction edges by internal photoemission were from 0.4 eV too low to 1.4 eV too high. These figures are from before hydrogen was tethered to the anions in the melt. The channel's gap, which the barrier for electrons subtracts, is unchecked, as are the density, the permittivity and the bonds.", "properties": {}}, "caveats": ["The barriers rest on the dipoles of the film's faces, which the potential and the assumed amount of hydrogen set, and the standard errors leave that out. The potential feels no long-range field, and nothing keeps a film unpolarised. So a stack's barriers are for the film's middle, between faces whose own can differ by 2 eV. An insulator that is grown on a sheet may meet it quite differently, and its screening of the sheet's gap isn't included.", "A stack has a gap if r²SCAN gives it over 0.3 eV at its one k-point. The others are averaged in, and the mean is unsound if they are the majority.", "By our own rule, a cell is partly crystallised if its cations' strongest Bragg peak is over half a perfect crystal's. Glassy ones have 0.15 to 0.4 of it, and some lie between.", "The hybrid's gaps of these glasses can miss those of real films by about 2 eV either way. Silica's is 9.9 eV against a measured 8.9 (Afanas'ev and Stesmans, 2000).", "The quick quench leaves defects in some films, such as molecules of water, or silicon with under four anions."], "this_stack": {"electron_barrier_ev": 0.298, "hole_barrier_ev": 2.28, "r2scan_gap_at_one_k_point_ev": 1.853}, "mean_of_all_stacks": {"electron_barrier_ev": 0.301, "hole_barrier_ev": 2.275, "percent_with_a_gap": 100.0}, "partly_crystallised": false, "strongest_bragg_peak_of_the_cations": 0.27, "closest_pair_across_without_hydrogen": {"atoms": "S–O", "angstrom": 2.78}, "hydrogens_on_no_anion": 0, "oxygens_with_two_or_more_hydrogens": 2, "quench_ps": 15.3, "structure_from_learned_potential": {"lattice_angstrom": [[10.97, 0.0, 0.0], [-5.485, 9.5, 0.0], [0.0, 0.0, 23.832]], "sites_fractional": [["W", 0.1852, 0.6905, 0.0604], ["S", 0.8507, 0.356, 0.9948], ["S", 0.8517, 0.3559, 0.1253], ["W", 0.3512, 0.0233, 0.0601], ["S", 0.0184, 0.6937, 0.9971], ["S", 0.0181, 0.6893, 0.1265], ["W", 0.1852, 0.1901, 0.0593], ["S", 0.8541, 0.8582, 0.9939], ["S", 0.8491, 0.8568, 0.1255], ["W", 0.3519, 0.5224, 0.0583], ["S", 0.0181, 0.19, 0.9937], ["S", 0.0185, 0.1905, 0.1248], ["W", 0.5183, 0.8578, 0.0582], ["S", 0.1841, 0.5238, 0.9944], ["S", 0.1865, 0.5224, 0.1244], ["W", 0.518, 0.3563, 0.0589], ["S", 0.1842, 0.0223, 0.9945], ["S", 0.1863, 0.026, 0.1261], ["W", 0.6866, 0.6898, 0.0582], ["S", 0.3514, 0.3558, 0.9929], ["S", 0.3521, 0.3579, 0.1245], ["W", 0.8516, 0.0236, 0.0595], ["S", 0.5185, 0.6903, 0.9925], ["S", 0.5202, 0.691, 0.1215], ["W", 0.684, 0.1889, 0.0597], ["S", 0.349, 0.856, 0.9942], ["S", 0.3531, 0.8565, 0.1253], ["W", 0.851, 0.5228, 0.0602], ["S", 0.5177, 0.1887, 0.9938], ["S", 0.5183, 0.1908, 0.1252], ["W", 0.0186, 0.8589, 0.0615], ["S", 0.6865, 0.5223, 0.9932], ["S", 0.6839, 0.5234, 0.1247], ["W", 0.0178, 0.3558, 0.0594], ["S", 0.6856, 0.0238, 0.9934], ["S", 0.6841, 0.0221, 0.1248], ["O", 0.9494, 0.3353, 0.5584], ["Ti", 0.1939, 0.1775, 0.8043], ["O", 0.2261, 0.5727, 0.8553], ["O", 0.6886, 0.2112, 0.6247], ["Ti", 0.5458, 0.5241, 0.4052], ["O", 0.0487, 0.7658, 0.6346], ["Zn", 0.4218, 0.1389, 0.7295], ["Zn", 0.9118, 0.6768, 0.3398], ["O", 0.4575, 0.7063, 0.5364], ["O", 0.6999, 0.4268, 0.8196], ["O", 0.2329, 0.497, 0.5868], ["O", 0.5627, 0.6482, 0.3448], ["O", 0.6679, 0.792, 0.8345], ["O", 0.7464, 0.611, 0.3916], ["Ti", 0.7313, 0.8196, 0.3651], ["Ti", 0.3367, 0.5307, 0.513], ["Ti", 0.4981, 0.3239, 0.5117], ["O", 0.1113, 0.849, 0.7336], ["Ti", 0.8484, 0.1889, 0.8045], ["O", 0.5768, 0.3402, 0.7168], ["O", 0.0943, 0.2654, 0.4836], ["O", 0.24, 0.7116, 0.7038], ["O", 0.9454, 0.5405, 0.3119], ["O", 0.8963, 0.8427, 0.3331], ["O", 0.4948, 0.4848, 0.855], ["Ti", 0.0701, 0.1189, 0.5344], ["Ti", 0.3577, 0.5048, 0.7091], ["O", 0.2874, 0.5473, 0.334], ["O", 0.1738, 0.538, 0.4888], ["O", 0.1407, 0.2282, 0.5971], ["Ti", 0.0558, 0.9907, 0.3751], ["O", 0.7478, 0.4918, 0.6127], ["Zn", 0.242, 0.3595, 0.3497], ["O", 0.6262, 0.5002, 0.4777], ["Zn", 0.3702, 0.8217, 0.5394], ["O", 0.1347, 0.9013, 0.3177], ["Zn", 0.8683, 0.7008, 0.5975], ["O", 0.4289, 0.6636, 0.2373], ["O", 0.3618, 0.6024, 0.7757], ["Ti", 0.1004, 0.6318, 0.4494], ["Ti", 0.6248, 0.1365, 0.4784], ["O", 0.8124, 0.1787, 0.4665], ["O", 0.3897, 0.1937, 0.8014], ["O", 0.9019, 0.7097, 0.8346], ["O", 0.9095, 0.3621, 0.8342], ["Ti", 0.2618, 0.8895, 0.355], ["Ti", 0.7272, 0.1127, 0.6853], ["O", 0.9865, 0.4788, 0.6454], ["Ti", 0.8864, 0.1517, 0.3142], ["O", 0.4006, 0.5255, 0.4411], ["Ti", 0.7587, 0.7213, 0.7959], ["O", 0.4484, 0.6806, 0.6688], ["O", 0.6405, 0.9418, 0.6481], ["O", 0.2031, 0.7926, 0.4975], ["O", 0.6868, 0.3081, 0.5248], ["O", 0.7167, 0.0768, 0.8537], ["O", 0.9962, 0.7339, 0.4253], ["Ti", 0.4362, 0.8372, 0.6836], ["O", 0.1361, 0.0986, 0.7273], ["O", 0.0045, 0.1687, 0.7888], ["O", 0.0156, 0.4397, 0.4073], ["O", 0.5346, 0.2224, 0.4438], ["O", 0.2184, 0.8099, 0.8329], ["O", 0.9639, 0.9586, 0.6529], ["O", 0.2218, 0.9802, 0.418], ["O", 0.3666, 0.8822, 0.6173], ["O", 0.1784, 0.4076, 0.6921], ["O", 0.4241, 0.4356, 0.5477], ["O", 0.8835, 0.0171, 0.5466], ["Ti", 0.9457, 0.0496, 0.7218], ["Ti", 0.9884, 0.3445, 0.4797], ["O", 0.3101, 0.0856, 0.6567], ["O", 0.0187, 0.9936, 0.4543], ["O", 0.5151, 0.0525, 0.6925], ["Ti", 0.0783, 0.509, 0.3348], ["O", 0.451, 0.8592, 0.7654], ["Zn", 0.7798, 0.9054, 0.6125], ["Ti", 0.0923, 0.8834, 0.4893], ["Ti", 0.8481, 0.4418, 0.7789], ["O", 0.7311, 0.1716, 0.3237], ["Ti", 0.4774, 0.0798, 0.6136], ["O", 0.3362, 0.3722, 0.7691], ["Ti", 0.0879, 0.3735, 0.6221], ["O", 0.8953, 0.0761, 0.2477], ["O", 0.7098, 0.8211, 0.4372], ["O", 0.0063, 0.5567, 0.9042], ["O", 0.9165, 0.5172, 0.4863], ["Ti", 0.5667, 0.0221, 0.3472], ["Ti", 0.6594, 0.5054, 0.6817], ["O", 0.9056, 0.7518, 0.5198], ["O", 0.4493, 0.3609, 0.3676], ["O", 0.1554, 0.5973, 0.2519], ["O", 0.8709, 0.8675, 0.7547], ["Ti", 0.8246, 0.6111, 0.4655], ["Zn", 0.8269, 0.0043, 0.4654], ["Ti", 0.1208, 0.9492, 0.6696], ["O", 0.8458, 0.5671, 0.7172], ["Zn", 0.5179, 0.6219, 0.6008], ["O", 0.6166, 0.5785, 0.7503], ["Ti", 0.5929, 0.9044, 0.8224], ["O", 0.3298, 0.232, 0.473], ["O", 0.5654, 0.9989, 0.4211], ["Ti", 0.2495, 0.6913, 0.7868], ["Zn", 0.332, 0.2778, 0.6169], ["Ti", 0.0785, 0.8409, 0.8099], ["O", 0.7873, 0.2715, 0.744], ["O", 0.7478, 0.0233, 0.7518], ["O", 0.1212, 0.0084, 0.8392], ["O", 0.1456, 0.9996, 0.5488], ["O", 0.3965, 0.8525, 0.3159], ["O", 0.5212, 0.0285, 0.5373], ["O", 0.1936, 0.1692, 0.3602], ["O", 0.9033, 0.0496, 0.3718], ["O", 0.9117, 0.1668, 0.6694], ["Ti", 0.0417, 0.6353, 0.6887], ["Ti", 0.3282, 0.4721, 0.8369], ["Ti", 0.5271, 0.3901, 0.7965], ["O", 0.6365, 0.8947, 0.3237], ["O", 0.4654, 0.8435, 0.8783], ["O", 0.0453, 0.3239, 0.3145], ["Ti", 0.444, 0.7082, 0.3106], ["O", 0.0494, 0.5812, 0.7687], ["O", 0.4573, 0.448, 0.6593], ["Ti", 0.8035, 0.3687, 0.5852], ["O", 0.2072, 0.2964, 0.8616], ["O", 0.708, 0.7042, 0.6279], ["O", 0.4557, 0.2211, 0.5779], ["O", 0.4255, 0.0792, 0.3499], ["O", 0.1852, 0.6966, 0.3792], ["Ti", 0.3689, 0.1821, 0.4035], ["H", 0.8601, 0.9781, 0.2399], ["H", 0.0946, 0.6125, 0.2275], ["H", 0.4946, 0.7119, 0.2071], ["H", 0.2378, 0.6098, 0.2312], ["H", 0.3815, 0.8523, 0.8775], ["H", 0.9713, 0.6148, 0.8885], ["H", 0.9553, 0.4669, 0.8832], ["H", 0.1525, 0.5696, 0.8805]]}, "structure_after_r2scan": {"lattice_angstrom": [[10.97, 0.0, 0.0], [-5.485, 9.5, 0.0], [0.0, 0.0, 23.832]], "sites_fractional": [["W", 0.197, 0.7323, 0.0583], ["S", 0.8605, 0.3955, 0.994], ["S", 0.8641, 0.3981, 0.1251], ["W", 0.3633, 0.0654, 0.0588], ["S", 0.0301, 0.7343, 0.9939], ["S", 0.031, 0.7319, 0.1249], ["W", 0.1973, 0.2323, 0.0582], ["S", 0.8658, 0.8998, 0.9923], ["S", 0.8628, 0.8981, 0.1242], ["W", 0.3644, 0.5646, 0.0576], ["S", 0.03, 0.2317, 0.9922], ["S", 0.0307, 0.2319, 0.1241], ["W", 0.5303, 0.8991, 0.0573], ["S", 0.1971, 0.5647, 0.9928], ["S", 0.1981, 0.565, 0.1232], ["W", 0.5308, 0.3987, 0.0582], ["S", 0.1969, 0.0652, 0.9927], ["S", 0.1977, 0.0669, 0.1248], ["W", 0.6989, 0.7317, 0.0574], ["S", 0.3641, 0.3979, 0.992], ["S", 0.3642, 0.3992, 0.124], ["W", 0.8636, 0.0653, 0.0584], ["S", 0.5315, 0.7318, 0.9916], ["S", 0.5328, 0.7331, 0.1216], ["W", 0.6961, 0.2306, 0.0595], ["S", 0.3625, 0.8993, 0.9924], ["S", 0.3642, 0.8983, 0.1241], ["W", 0.8639, 0.5648, 0.0588], ["S", 0.5305, 0.2311, 0.9929], ["S", 0.5295, 0.2322, 0.1247], ["W", 0.0311, 0.9, 0.0593], ["S", 0.6985, 0.5643, 0.9919], ["S", 0.6971, 0.5655, 0.1241], ["W", 0.0296, 0.3976, 0.0584], ["S", 0.6974, 0.0663, 0.9923], ["S", 0.6959, 0.0629, 0.1244], ["O", 0.9472, 0.3106, 0.5602], ["Ti", 0.1939, 0.1726, 0.8048], ["O", 0.222, 0.5635, 0.8533], ["O", 0.6926, 0.2038, 0.6209], ["Ti", 0.5508, 0.5194, 0.4053], ["O", 0.0467, 0.7574, 0.6339], ["Zn", 0.4199, 0.1304, 0.7296], ["Zn", 0.8876, 0.6345, 0.3461], ["O", 0.4567, 0.6993, 0.5387], ["O", 0.7009, 0.4197, 0.8196], ["O", 0.2327, 0.487, 0.589], ["O", 0.5772, 0.645, 0.3448], ["O", 0.6657, 0.786, 0.8346], ["O", 0.7325, 0.5336, 0.3973], ["Ti", 0.7347, 0.8324, 0.3632], ["Ti", 0.3398, 0.523, 0.5142], ["Ti", 0.491, 0.3126, 0.5117], ["O", 0.109, 0.8375, 0.7322], ["Ti", 0.8479, 0.183, 0.8049], ["O", 0.5749, 0.3322, 0.717], ["O", 0.0801, 0.236, 0.4818], ["O", 0.2403, 0.7029, 0.703], ["O", 0.9475, 0.5245, 0.3113], ["O", 0.8808, 0.8038, 0.3432], ["O", 0.4989, 0.4832, 0.8535], ["Ti", 0.0668, 0.1047, 0.5369], ["Ti", 0.3541, 0.4975, 0.709], ["O", 0.2935, 0.5387, 0.3375], ["O", 0.1726, 0.5139, 0.4889], ["O", 0.1392, 0.2145, 0.5985], ["Ti", 0.0488, 0.9698, 0.3731], ["O", 0.7482, 0.4792, 0.613], ["Zn", 0.2428, 0.3454, 0.3477], ["O", 0.6185, 0.4956, 0.4843], ["Zn", 0.3681, 0.8141, 0.5402], ["O", 0.1254, 0.8846, 0.3173], ["Zn", 0.8652, 0.6882, 0.598], ["O", 0.4286, 0.6504, 0.2385], ["O", 0.3661, 0.599, 0.7752], ["Ti", 0.1022, 0.6167, 0.4525], ["Ti", 0.6211, 0.1291, 0.4773], ["O", 0.8051, 0.1601, 0.4671], ["O", 0.3887, 0.1872, 0.8014], ["O", 0.9013, 0.7001, 0.8355], ["O", 0.9092, 0.355, 0.8351], ["Ti", 0.2545, 0.8744, 0.3544], ["Ti", 0.7291, 0.1073, 0.6849], ["O", 0.9869, 0.4716, 0.6426], ["Ti", 0.8824, 0.1505, 0.312], ["O", 0.4098, 0.5242, 0.4439], ["Ti", 0.758, 0.7137, 0.7982], ["O", 0.4505, 0.6747, 0.6693], ["O", 0.6391, 0.9356, 0.6473], ["O", 0.1985, 0.777, 0.4984], ["O", 0.6853, 0.3055, 0.5212], ["O", 0.7088, 0.0697, 0.8518], ["O", 0.981, 0.6934, 0.4295], ["Ti", 0.4355, 0.8298, 0.6833], ["O", 0.1353, 0.09, 0.7277], ["O", 0.0047, 0.1634, 0.7888], ["O", 0.0066, 0.4262, 0.4092], ["O", 0.5259, 0.2135, 0.4434], ["O", 0.2138, 0.8048, 0.8301], ["O", 0.9583, 0.9468, 0.655], ["O", 0.2081, 0.9588, 0.4176], ["O", 0.3664, 0.877, 0.6172], ["O", 0.1729, 0.3987, 0.6942], ["O", 0.414, 0.4193, 0.5497], ["O", 0.8788, 0.9985, 0.5487], ["Ti", 0.9452, 0.0412, 0.7228], ["Ti", 0.9844, 0.3268, 0.4805], ["O", 0.3091, 0.0783, 0.6571], ["O", 0.0002, 0.9634, 0.4513], ["O", 0.5178, 0.0492, 0.6915], ["Ti", 0.0809, 0.4992, 0.337], ["O", 0.4496, 0.8547, 0.7638], ["Zn", 0.775, 0.8913, 0.6154], ["Ti", 0.074, 0.859, 0.4881], ["Ti", 0.8507, 0.4354, 0.7795], ["O", 0.7281, 0.1662, 0.327], ["Ti", 0.4813, 0.0739, 0.6129], ["O", 0.3371, 0.367, 0.7688], ["Ti", 0.0863, 0.3628, 0.6234], ["O", 0.8777, 0.0826, 0.2427], ["O", 0.6994, 0.8093, 0.4348], ["O", 0.0094, 0.5651, 0.9032], ["O", 0.9264, 0.4951, 0.4988], ["Ti", 0.5578, 0.0144, 0.3464], ["Ti", 0.6602, 0.4977, 0.6818], ["O", 0.8937, 0.7243, 0.5194], ["O", 0.4346, 0.3521, 0.3705], ["O", 0.1577, 0.5798, 0.2542], ["O", 0.8789, 0.8621, 0.7593], ["Ti", 0.8127, 0.5637, 0.4716], ["Zn", 0.8152, 0.9815, 0.4713], ["Ti", 0.1193, 0.9395, 0.6695], ["O", 0.8475, 0.5573, 0.7166], ["Zn", 0.5147, 0.6106, 0.602], ["O", 0.6229, 0.5731, 0.7503], ["Ti", 0.5902, 0.897, 0.821], ["O", 0.3178, 0.2137, 0.4745], ["O", 0.5562, 0.9897, 0.4199], ["Ti", 0.2493, 0.6858, 0.7872], ["Zn", 0.3315, 0.267, 0.6195], ["Ti", 0.0731, 0.8371, 0.8087], ["O", 0.79, 0.2649, 0.7437], ["O", 0.7486, 0.0143, 0.7508], ["O", 0.1192, 0.0035, 0.8397], ["O", 0.1342, 0.9792, 0.5471], ["O", 0.3902, 0.8383, 0.3167], ["O", 0.5213, 0.0207, 0.5364], ["O", 0.1862, 0.1514, 0.3603], ["O", 0.8988, 0.0327, 0.3635], ["O", 0.9127, 0.1598, 0.6697], ["Ti", 0.0424, 0.6273, 0.688], ["Ti", 0.331, 0.4685, 0.8362], ["Ti", 0.5286, 0.383, 0.7964], ["O", 0.6284, 0.8895, 0.32], ["O", 0.4564, 0.8304, 0.875], ["O", 0.0499, 0.3139, 0.3164], ["Ti", 0.4466, 0.6981, 0.3116], ["O", 0.0508, 0.5714, 0.7673], ["O", 0.4558, 0.4404, 0.6602], ["Ti", 0.8103, 0.3637, 0.582], ["O", 0.2107, 0.2928, 0.8617], ["O", 0.7046, 0.6897, 0.6296], ["O", 0.4558, 0.212, 0.5781], ["O", 0.4135, 0.0663, 0.3496], ["O", 0.1834, 0.6832, 0.3818], ["Ti", 0.3571, 0.1697, 0.4043], ["H", 0.799, 0.0147, 0.2206], ["H", 0.0937, 0.5894, 0.2293], ["H", 0.4884, 0.7024, 0.2069], ["H", 0.2402, 0.5914, 0.2338], ["H", 0.3809, 0.8515, 0.8788], ["H", 0.9711, 0.6195, 0.8861], ["H", 0.9518, 0.4704, 0.8876], ["H", 0.1506, 0.5626, 0.8792]]}, "definitions": "The barrier for holes is the channel's valence edge less the insulator's, and that for electrons is the insulator's conduction edge less the channel's. By our own rule, the glass's valence edge passes over one filled level for every 20 anions, which in oxides usually puts it 0.2 to 0.7 eV under the highest, and with nitrogen can put it further. Its conduction edge passes over up to as many empty levels that are spread over fewer than ten atoms.", "run_times": ["r²SCAN and HSE06 on the channel in our DFT code, 2 runs (3 to 12 atoms): 22 to 28 s each on 16 vCPUs (AMD EPYC, Intel Xeon).", "melt, quench and vibrations of the glass with PET-MAD, 6 runs (112 atoms): 2,624 to 3,456 s each on 4 vCPUs (AMD EPYC).", "r²SCAN relaxation of the glass in our DFT code, 6 runs (112 atoms): 181 to 658 s each on 16 vCPUs (AMD EPYC, Intel Xeon).", "levels of the glass in our DFT code, once with HSE06 and twice with dielectric-dependent PBE0, 6 runs (112 atoms): 344 to 886 s each on 16 vCPUs (AMD EPYC, Intel Xeon).", "melt and quench of the film with PET-MAD, 16 runs (138 atoms): 922 to 3,727 s each on 4 vCPUs (AMD EPYC, Intel Xeon).", "relaxation of the sheet on the film with PET-MAD and D3, 16 runs (174 atoms): 472 to 1,337 s each on 4 vCPUs (AMD EPYC).", "r²SCAN+rVV10 relaxation of the stack in our DFT code, 15 runs (174 atoms): 68 to 162 s each on 16 vCPUs (AMD EPYC, Intel Xeon).", "r²SCAN+rVV10 relaxation of the stack in our DFT code, with no result as it stopped with an error, 2 runs: 133 to 184 s each on 16 vCPUs (AMD EPYC)."]}